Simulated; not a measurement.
{"step": "Ru(Me-amd)2(CO)2* + O* → Ru(Me-amd)(CO)2* + CH3NC(CH3)(O)NCH3*", "covered_by": "O*, 8 in the cell, or 5.0 a nm²", "abbreviations": {"Me-amd": "N,N'-dimethylacetamidinate, C4H9N2"}, "face": "Ru(0001)", "about": "Part of a network of reactions for the thermal atomic layer deposition of Ru on itself. The slab was cut from the crystal at rev-vdW-DF2's lattice (a = 2.711, c = 4.276 Å), and is 6.4 Å thick, with its lowest 50% of atoms held. In rev-vdW-DF2's tests of this slab with Cl, CO and an adatom, a finer k-mesh than the energies' moved an energy of adsorption by up to 0.01 eV (0.5%), a wider cell (where the site was the same) by 0.01 eV (0.6%), and more held layers by 0.07 eV (3.3%), where the percentages are of those energies' mean size.", "method": "Plane-wave PAW DFT in our DFT code. rev-vdW-DF2 made the structures and vibrations, from starts that learned potentials proposed, and r²SCAN+rVV10, optB88-vdW and RPBE are single points on those structures. optB88-vdW is close kin to rev-vdW-DF2, so their agreement shows little. RPBE has no dispersion, so it binds large fragments too weakly, to the slab and to each other. A star marks what is adsorbed. Energies are electronic, with no zero-point energy unless they say so. PET-MAD ran with D3 dispersion. The slab is Ru100, with its lowest 50 atoms held, in a cell of 1.59 nm² by 27.5 Å, with a dipole correction. Its k-mesh is 2×2 shifted for structures and 3×3 shifted for energies, which are extrapolated from a Gaussian smearing of 0.2 eV. Each energy had a search for lower electronic states. rev-vdW-DF2's also tested for a magnet, and the other methods have spin only where it found one. In a bond or a structure the slab's atoms are marked (s) and the layer's (l), and z is from the slab's highest atom under the layer alone. Atoms count as bonded within 1.22 times the sum of their covalent radii plus 0.1 Å, and hollows of different stacking aren't told apart. Wavenumbers are with the slab held still, so by the reduced mass the stretch of a bond to one of its atoms is too low, by up to about half where that atom is much the lighter. The layer is held still too, so the stretch of a heavy atom's bond to one of its light atoms can be several times too low. The layer's copies are spectators, and whatever the equation names is added to them. Every structure has that same count, which stay whole on the slab but are arranged anew, and its energy is taken against the layer alone, as its own search arranged it, which needn't be the lowest way. What is added can squeeze the spectators into the rest of a small cell, which can cost more than on a wide face at this coverage. Only a metal atom that is added, bare or in a complex, may bond to spectators, and not if one of its ligands is their like. Any other bond to one counts as another species, and so as another step. Whether such a layer would form, or last at a process's temperature, isn't tested here. Each reactant and product is at its lowest found, in a cell of its own with the whole layer. But Ru(Me-amd)2(CO)2* was sought by landing the free molecule, so a lower form may lie behind a barrier. A path may pass through such a form, and the values still count from the given one.", "the_layer_alone_in_rev-vdW-DF2": {"copies_by_their_bonds": {"O to 3 Ru": 8}}, "search": "The learned potential PET-MAD began 64 scans, tried tops in 96 further arrangements of the spectators, and refined the lowest. A further search put DFT's top on the clean face among the spectators.", "known_errors": ["Against 15 barriers of small molecules on Ru, Rh, Ir and NiAl, derived from measurements (three are those of functionals that match molecular beams, one of them RPBE), the mean absolute error was 0.41 eV (46% of the mean size) in rev-vdW-DF2, 0.50 (55%) in r²SCAN+rVV10, 0.35 (39%) in optB88-vdW and 0.16 (18%) in RPBE. On average rev-vdW-DF2 put the 7 from the gas 0.56 eV (77%) too low, the 5 splittings on the surface 0.29 eV (31%) too low and the 3 recombinations 0.28 eV (22%) too high. In rev-vdW-DF2, 29 differences between them of over 0.2 eV (0.87 on average) were 58% off, and 86% had the right sign. So rev-vdW-DF2 missed our pass mark (0.2 eV and 25%, with differences under 50% off and 85% right in sign). RPBE met it. Trends between faces are barely tested. No measured case had a halogen, a precursor or a large ligand, or was on Mo or a silicide.", "In all 26 whole reactions that were checked against tabulated enthalpies (of metal halides, carbonyls and RuO₄), all four methods put the way from the gaseous precursor to the film too far uphill, by a mean 1.6 to 1.9 eV a molecule (47% to 57% of the mean size). Their spread doesn't show this error, and how it's shared among the steps is unknown.", "That check is of clean faces. Among spectators only two values were checked, water's binding among O on Ru and CO's barrier to burning among O on Rh (with 0.44 of a layer, against the measured 0.5), and the mean absolute error was 0.18 eV (20% of the mean size) in rev-vdW-DF2, 0.33 (37%) in r²SCAN+rVV10, 0.18 (21%) in optB88-vdW and 0.27 (30%) in RPBE. These are too few for a pass.", "A lower arrangement may exist. A fragment that is no step's reactant has seldom had such a start.", "Of 161 random states and tops on covered faces, a search twice as long from another seed found one lower by over 0.1 eV for 29 (18%), by 1.12 eV at most, and only a higher one for 25. It found one for 1 of the 2 that had none.", "In 14 random cases with no spin in the narrower cells, VASP's r²SCAN+rVV10 gave the saddles' heights over their two ends within 0.008 eV of this program's on average (1.0% of their mean size), and 0.04 eV at worst."], "outcome": "Its barrier is unknown, which doesn't show that the step is slow. DFT converged no saddle on the lowest proposed path, and gave no sound estimate of its top.", "run_times": ["a search for a fragment's layers with the learned potential PET-MAD (137 atoms): 3,325 s on 16 vCPUs (AMD EPYC).", "anneals by molecular dynamics, and relaxations with a learned potential, and not DFT (108 atoms): 91 s on one shared H100.", "relaxations with a learned potential, and not DFT (108 atoms): 1 s on one shared H100.", "rev-vdW-DF2 relaxation of a slab in our DFT code, 4 runs (108 atoms): 76 to 169 s each on 16 vCPUs (AMD EPYC).", "rev-vdW-DF2 single point on a slab in our DFT code, with a search for lower electronic states, 3 runs (108 atoms): 48 to 780 s each on 16 vCPUs (AMD EPYC).", "a search for a fragment's poses with the learned potential PET-MAD (135 atoms): 962 s on 16 vCPUs (AMD EPYC).", "a search for a step's saddles with the learned potential PET-MAD, 3 runs (136 to 144 atoms): 1,337 to 7,302 s each on 16 vCPUs (AMD EPYC).", "a search for a fragment's poses among spectators with the learned potential PET-MAD (143 atoms): 2,121 s on 16 vCPUs (AMD EPYC).", "rev-vdW-DF2 search for a saddle and its ends in our DFT code, with the learned potential PET-MAD choosing the steps (144 atoms): 4,543 s on 16 vCPUs (Intel Xeon).", "r²SCAN+rVV10 single point on a slab in our DFT code, with a search for lower electronic states (108 atoms): 284 s on 16 vCPUs (AMD EPYC).", "optB88-vdW single point on a slab in our DFT code, with a search for lower electronic states (108 atoms): 93 s on 16 vCPUs (AMD EPYC).", "RPBE single point on a slab in our DFT code, with a search for lower electronic states (108 atoms): 75 s on 16 vCPUs (AMD EPYC).", "rev-vdW-DF2 relaxation of a held top in our DFT code, with the learned potential PET-MAD choosing the steps (144 atoms): 460 s on 16 vCPUs (AMD EPYC)."]}